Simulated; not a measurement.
{"formula": "Ni6PtCu2", "space_group": "C2/m", "property": "magnetic ground state among collinear orders", "method": {"name": "r²SCAN", "program": "dft", "known_error": "On metals of V to Ni other than oxides and halides in our tests, it told rightly whether a magnet has a net moment or is an antiferromagnet in 82 of 96, made strong magnets' net moments 14% too large on average, and gave moments to 13 of 22 that have no magnetic order. Its competing phases and elements may have used any of our builds. Put on one zero, their energies agreed within 0.13 meV per atom in nine of ten, but about one magnetic run in fifty ended in another state."}, "notes": ["The moments are spins alone, and a site's is that within a sphere whose radius is about 0.4 of its atom's shortest bond.", "A label such as Ni1 counts that element's sites, in the structure's order.", "The values with spin–orbit coupling rest on a further run, with no atom moved and the spins started along c. All the others leave it out.", "Moments that are too large can reverse the polarisation's sign, as they do in iron.", "In our tests r²SCAN made most magnetic metals' net moments too large, a few by over half. A weak moment can be several times too large, and even a large one may not be real."], "caution": "Some of these results are doubtful; see the notes after them.", "structure": {"cell": {"a": 7.953, "b": 3.57, "c": 7.573, "beta": 108.65}, "sites": [["Ni", "4i", 0.0031, 0, 0.3421], ["Ni", "4i", 0.3363, 0, 0.1195], ["Ni", "4i", 0.337, 0, 0.4473], ["Pt", "2a", 0, 0, 0], ["Cu", "4i", 0.326, 0, 0.7683]], "relaxed_in": "r²SCAN", "starting_structure": "a calculated one from the Alexandria database"}, "values": {"magnetic_order": "ferromagnetic", "kind_of_order_is_decided_in_this_method": true, "net_moment_μB_per_formula_unit": 4.33, "magnetisation_T": 0.5, "site_moments_μB": {"Ni1": 0.73, "Ni2": 0.72, "Ni3": 0.78, "Pt": 0.25}, "spin_polarisation_at_fermi_level_percent": -69, "with_spin_orbit": {"sizes_of_spin_moments_μB": {"Ni": 0.73, "Pt": 0.24}, "net_spin_moment_μB_per_formula_unit": 4.25}, "without_it_on_the_same_k_points": {"sizes_of_spin_moments_μB": {"Ni": 0.74, "Pt": 0.25}, "net_spin_moment_μB_per_formula_unit": 4.32}, "list_of_orders": [{"order": "parallel spins", "energy_meV_per_magnetic_atom": 0}, {"order": "spins opposed in none of the Ni1–Ni1 pairs at 2.41 Å, none of the Ni3–Ni3 pairs at 2.46 Å, none of the Ni1–Ni3 pairs at 2.46 Å, none at 2.52 Å and all of the Ni2–Ni2 pairs at 2.60 Å (no moment on Pt)", "energy_meV_per_magnetic_atom": 14.9}, {"order": "spins opposed in all of the Ni1–Ni1 pairs at 2.41 Å, all of the Ni3–Ni3 pairs at 2.46 Å, all of the Ni1–Ni3 pairs at 2.46 Å, none at 2.52 Å and none of the Ni2–Ni2 pairs at 2.60 Å (0.4 to 0.8 μB on Ni)", "energy_meV_per_magnetic_atom": 43}]}, "ground_state": {"method": "r²SCAN", "program": "dft", "energy_above_hull_meV_per_atom": 60}, "notes_on_the_results": {"notes": ["By their coarse meshes of k-points, the list's energies can be several meV off.", "The polarisation is averaged over about 0.1 eV, and is negative since it favours the minority spin.", "This is the lowest state found from 34 collinear starts. The list's distances and energies, per Ni, are from rougher runs with fewer k-points, on the structure relaxed from parallel spins. With the two compared states relaxed and with the full k-points, the best other state lies 13.8 meV per Ni higher. The list leaves out further states, from +47 up."]}}